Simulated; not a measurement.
{"formula": "Sr2Ga", "space_group": "Cmcm", "property": "magnetic ground state among collinear orders", "method": {"name": "r²SCAN", "program": "dft", "known_error": "On metals with no moment on V to Ni or in an f shell in our tests, it told rightly whether a magnet has a net moment or is an antiferromagnet in 4 of 7, gave moments to 7 of 18 that have no magnetic order, and made weak magnets' moments several times too large. Its competing phases and elements may have used any of our builds. Put on one zero, their energies agreed within 0.13 meV per atom in nine of ten, but about one magnetic run in fifty ended in another state."}, "notes": ["The moments are spins alone, and a site's is that within a sphere whose radius is about 0.4 of its atom's shortest bond."], "caution": "Some of these results are doubtful; see the notes after them.", "structure": {"cell": {"a": 4.859, "b": 21.89, "c": 4.466}, "sites": [["Sr", "4c", 0, 0.0737, 0.25], ["Sr", "4c", 0, 0.3109, 0.25], ["Ga", "4c", 0, 0.469, 0.25]], "relaxed_in": "r²SCAN", "starting_structure": "a calculated one from the Alexandria database"}, "values": {"magnetic_order": "antiferromagnetic", "kind_of_order_is_decided_in_this_method": true, "net_moment_μB_per_formula_unit": 0.0, "site_moments_μB": {"Ga": [0.01, -0.01]}, "list_of_orders": [{"order": "the ground state's order (spins opposed in all of the Ga–Ga pairs at 2.63 Å)", "energy_meV_per_magnetic_atom": -3.8}, {"order": "spins opposed in all of the Ga–Ga pairs at 2.63 Å, all of the Ga–Sr1 pairs at 3.34 Å and all of the Sr1–Sr1 pairs at 3.91 Å", "energy_meV_per_magnetic_atom": -0.1}, {"order": "parallel spins", "energy_meV_per_magnetic_atom": 0}]}, "ground_state": {"method": "r²SCAN", "program": "dft", "energy_above_hull_meV_per_atom": null}, "notes_on_the_results": {"notes": ["By their coarse meshes of k-points, the list's energies can be several meV off.", "Spins are opposed in all of the Ga–Ga pairs at 2.61 Å and in all of the Ga–Sr2 pairs at 3.46 Å. Each spin is spread over several atoms or lies between them. The spin density's absolute value adds up to 0.76 μB per formula unit, and the moments within atomic spheres, without their signs, to 0.01. The state that counts as parallel spins has a net moment of 0.20 μB per formula unit, though part of that state's own spin density is opposed, so that its absolute value adds up to 0.68. DFT often gives a metal weak moments that the real one lacks, so this one's may not be real.", "This is the lowest state found from 17 collinear starts. The list's distances and energies, per magnetic atom, are from rougher runs with fewer k-points, on the structure relaxed from parallel spins. With the two compared states relaxed and with the full k-points, this state lies 5.6 meV per magnetic atom below parallel spins. Most of the moment lies outside the spheres of the atoms that count as magnetic, so these energies aren't couplings between those atoms' spins. The list leaves out the starts that lost their opposed spins, or that were compared only on other k-points, and some higher states. The atoms that count as magnetic here are half of the Sr and all of the Ga.", "In its magnetic order, a distortion shifts atoms by up to 0.01 Å, which is averaged out in the structure that is given."]}}